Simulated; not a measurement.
{"formula": "HgGa4As4Se", "space_group": "R3m", "property": "point defect", "of": {"defect": "As vacancy", "site": ["As", "3a", 0, 0, 0.0503]}, "method": {"name": "r²SCAN+rVV10 supercell at one k-point, searched from several starting structures in PBEsol, corrected for its size, and set against HSE06's band edges", "program": "VASP 6.6.1, with our DFT code for the band edges and the permittivity, and pydefect 0.10.1 for the correction", "known_error": "Seven anion vacancies' levels were 0.6 eV from measured ones on average; formation energies were 0.5 eV off for Schottky and Frenkel pairs, nearly all in halides, and a like calculation of neutral oxygen vacancies was 0.8 eV off."}, "notes": ["Charges from +3 to −3 were calculated, in a supercell of 70 atoms whose images lie 10.7 Å apart. There, at one mean-value k-point, away from Γ, VASP relaxed 21 defect structures with PBEsol, and then, with r²SCAN+rVV10, the best at each charge that the defect held. A relaxation stops, often at its first step in the second functional, once it is predicted to gain under 4 meV more in the first or 8 meV in the second, and that gain is counted. One that runs out of steps may have up to 50 meV left. The size correction (after Kumagai and Oba) uses a static permittivity of 14.7 to 15.8 by axis. Of three sites it is on the one that is lowest at a charge of +3, by 1.08 and 1.26 eV in PBEsol. Its other charges were started only there, and on another site its levels may differ. Of the four sites that As has, only three were calculated.", "The remaining notes are on the crystal's structure and ground state.", "Without spin–orbit coupling, a narrow gap in r²SCAN+rVV10 of a compound of Sb, Te, Hg or Tl can be too wide as well as too narrow.", "With spin–orbit coupling a gap in r²SCAN+rVV10 is usually too narrow, so it needn't be nearer the real one than the gap without."], "caution": "Some of these results are doubtful; see the notes after them.", "values": {"host_band_gap_eV": 0.98, "stable_charges": [1, 0, -1], "further_charges_may_be_stable": true, "transition_levels": [{"charges": "+1/0", "above_valence_band_eV": 0.31, "below_conduction_band_eV": 0.68}, {"charges": "0/-1", "above_valence_band_eV": 0.57, "below_conduction_band_eV": 0.41}], "formation_energy_with_fermi_level_at_valence_band_top_eV": {"+1": 1.94, "0": 2.25, "-1": 2.83, "-2": 4.0, "-3": 5.55}, "formation_energy_with_fermi_level_in_mid_gap_eV": 2.25, "growth_for_these_energies": {"favours_the_defect": "most", "chemical_potentials_from_elements_at_0_K_eV": {"As": 0.0}, "in_equilibrium_with": ["the phases into which the crystal would decompose, in its place", "elemental As"]}, "unpaired_electrons": {"+1": 0, "0": 1, "-1": 0}, "capture_of_a_carrier": {"charge_before": -1, "captures": "hole", "zero_phonon_line_eV": 0.57, "relaxation_energy_eV": 0.29, "mean_phonon_energy_meV": 19, "huang_rhys_factor": 14.8, "classical_barrier_to_nonradiative_capture_eV": 0.07, "emission_peak_if_radiative_eV": null, "emission_width_at_300_K_eV": null}}, "structure": {"cell": {"a": 4.026, "c": 50.365}, "sites": [["Hg", "3a", 0, 0, 0], ["Ga", "3a", 0, 0, 0.1949], ["Ga", "3a", 0, 0, 0.3992], ["Ga", "3a", 0, 0, 0.5925], ["Ga", "3a", 0, 0, 0.7971], ["As", "3a", 0, 0, 0.0503], ["As", "3a", 0, 0, 0.2436], ["As", "3a", 0, 0, 0.4479], ["As", "3a", 0, 0, 0.8457], ["Se", "3a", 0, 0, 0.6402]], "relaxed_in": "r²SCAN+rVV10", "starting_structure": "a calculated one, made by putting other elements into a structure from the Materials Project or the Crystallography Open Database and relaxing it with the learned potential PET-OMat"}, "ground_state": {"method": "r²SCAN+rVV10", "program": "our DFT code", "energy_above_hull_meV_per_atom": 17, "magnetic_order": "none"}, "notes_on_the_results": {"notes": ["Aligned by the mean electrostatic potential, HSE06's valence-band top lies 0.18 eV below r²SCAN+rVV10's, and its conduction-band bottom 0.26 eV above r²SCAN+rVV10's, whose gap is 0.55 eV with the supercell's settings. These values leave out spin–orbit coupling, which narrows the ground state's gap by 0.11 eV. Unless it is said below, a deep level stays put while those edges move, so its depth changes by that edge's shift.", "At a charge of +1, one Hg atom nearby moves 2.5 Å, into the empty site, and then has 3 Ga at 2.82 to 2.88 Å. At a charge of 0, with one unpaired electron and 54% of the atoms' spin on two Ga and one Hg, one Hg atom nearby moves 2.6 Å, into the empty site, and then has 3 Ga at 2.63 to 2.76 Å. At a charge of −1, one Hg atom nearby moves 2.6 Å, into the empty site, and then has 3 Ga at 2.49 to 2.68 Å.", "At a charge of −3 it or the atoms near it can rearrange, but the best such structure that was found misses being stable by 0.75 eV where it comes nearest: one Hg atom nearby moves 1.1 Å towards the site, and then has 3 Ga at 2.83 to 3.00 Å and 3 Se at 2.98 to 3.22 Å.", "These energies put the crystal 17 meV per atom above its competing phases of other formulas, which is within the functional's error, so it is taken as level with them, which narrows the chemical potentials' range or fixes them.", "At a charge of −1 the defect can capture a hole from the valence-band top, which frees 0.57 eV. The atoms then move, by 3.9 amu^½ Å in mass-weighted distance, and give 0.29 eV to phonons, so the emission peaks at 0.29 eV. Of that relaxation, 0.03 eV is the correction for the cell's size, mostly for the ions' polarisation beyond it. The motion and its forces are only those within the cell. By the forces that set off that motion, the phonons' mean energy is 19 meV, and so the Huang–Rhys factor is 15. That makes the band 0.17 eV wide at half its height in the cold, and 0.29 eV at 300 K. The two states' parabolas cross 0.07 eV up, which is the classical barrier to capture without light. Any error in HSE06's gap passes into these energies. Stiff modes rule the phonons' mean energy, so the Huang–Rhys factor is a lower bound. By these energies so much of what the capture frees goes to phonons that it would hardly give light, so its peak and width are only for information. In our tests in GaN, this method's emission peaks were 0.15 to 0.9 eV too low.", "Not every starting structure settled in the search for a distortion that traps an electron at a charge of +1, so a lower state at a charge of 0 may have been missed.", "These further numbers aren't settled. At a charge of 0 the search for a trapped electron found one that is bound by 0.48 eV, but its level reached the gap's other edge, where this method can't follow it. The distortion that traps the electron costs 0.12 eV, so that its light would peak at 0.39 eV.", "With the Fermi level at the valence-band top, Se on As's site and a distant vacancy of Se together cost 1.3 eV less, so there this vacancy may turn into such a pair.", "At a charge of +1, 0 and −1 it has in effect become Hg on As's site beside a vacancy of Hg. No barrier to that change was calculated, so a plain vacancy may persist, with other levels. Only the nearest neighbours are listed, so longer bonds may be left out."]}, "run_times": {"this_property": ["Our DFT code, r²SCAN single point, 2 runs (10 atoms): 11 s (49 k-points) and 15 s (196 k-points) on 4 vCPUs (AMD EPYC).", "Our DFT code, r²SCAN single point with band energies (10 atoms, 121 k-points, bands at 88 k-points): 20 s on 16 vCPUs (AMD EPYC).", "Our DFT code, r²SCAN single point with band energies (10 atoms, 121 k-points, bands at 3 k-points): 15 s on 4 vCPUs (AMD EPYC).", "Our DFT code, HSE06 single point (10 atoms, 100 k-points): 1.9 min on 16 vCPUs (AMD EPYC).", "Our DFT code, r²SCAN single point with band energies (10 atoms, 100 k-points, bands at 4 k-points): 12 s on 4 vCPUs (AMD EPYC).", "Our DFT code, r²SCAN DFPT Γ-point phonons, permittivity and Born charges with their ground state (10 atoms, 196 k-points, further k-points of its own for the field's response): 3.1 min on 16 vCPUs (AMD EPYC).", "pydefect, finite-size charge corrections, 30 runs: 2 to 4 s each on 4 vCPUs, summing to 77 s.", "Its runs, timed or not, include those on the perfect crystal, and any on an element, but not those behind its hull of competing phases."]}}